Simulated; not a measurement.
{"material": "Fd-3m TiW(100) [bcc (100)] on Fm-3m TiN(100)", "family": "joints between two conductors", "design": {"substrate": "TiN", "film": "TiW", "fit": 1}, "method": "One abrupt interface between two stoichiometric slabs in vacuum, at 0 K, with the film strained to the substrate. Indices are on the axes of each space group's standard setting. Each crystal was relaxed beforehand in r²SCAN+rVV10 in VASP. The learned potential PET-MAD ranked its faces and endings, and with D3 chose the arrangement, and but for magnetic metals and some other magnets set the film's thinning and inner displacements and each slab's far face, which DFT holds as they are. r²SCAN+rVV10 in our DFT code (PAW, 480 eV, dipole correction) relaxed up to 6 Å on each side of the interface, and the same atoms of each slab alone, for up to three pairs of endings. The values are those of the pair with the highest work of separation less the cost of its two cuts, which is the potential's less what the bare slabs gain in DFT.", "check_against_measurements": {"summary": "The works were compared with published values for 30 pairs. The 6 pairs of solid elements, whose values rest on estimated surface energies, were 0.27 J/m² off (root mean square), but the 24 of a metal on a carbide, nitride or boride, mostly measured as liquid drops and then raised by 28% (the median by which the solid metals' calculated surface energies exceed their liquids' measured surface tensions), were 1.3 J/m² too high on average, and their differences hardly beat predicting none (1.15 against 1.26 J/m²). The work functions of 41 faces, nearly all of elements, were 0.31 eV off, and 0.11 eV too low on average. Works between other compounds, and the distance, are unchecked. About a fifth of the library was added after this comparison: most of its magnets, ordered alloys and semimetals, every crystal of over 24 atoms, and those with Pr, Nd or a noble gas.", "properties": {"work of separation": {"bar": "missed, with an error in a change of 1.18 J/m², against a bar of 0.45 and 1.44 for predicting no change", "least_change_taken_as_resolved": "1.45 J/m²"}, "contact potential": {"bar": "missed, with an error in a change of 0.41 eV, against a bar of 0.30 and 0.82 for predicting no change", "least_change_taken_as_resolved": "0.45 eV"}}}, "warnings": ["TiW is a small ordered cell, which stands for a crystal whose mixed atoms are usually disordered.", "Nothing tests how far the two crystals would react in time, or whether this interface could be grown. Other faces, endings or oxygen contents can give very different values."], "caution": "Some of these results are doubtful; see the notes after them.", "substrate": {"formula": "TiN", "space_group": "Fm-3m", "lattice_lengths_A": [4.233, 4.233, 4.233], "face": "(100)", "cells_in_the_ending": 1, "outer_planes_before_relaxing": "TiN, TiN at 2.1 Å", "on_the_relaxed_bare_face": "each element's outermost atom lies at a depth of 0.0 Å for N and 0.2 Å for Ti", "bare_work_function_eV": 2.81}, "film": {"formula": "TiW", "space_group": "Fd-3m", "lattice_lengths_A": [6.341, 6.341, 6.341], "face": "(100)", "cells_in_the_ending": 1, "outer_planes_before_relaxing": "TiW, TiW at 1.6 Å", "on_the_relaxed_bare_face": "each element's outermost atom lies at a depth of 0.0 Å for Ti and 0.3 Å for W", "note": "The lattice lengths are the unstrained crystal's, and the bare levels the strained film's.", "bare_work_function_eV": 3.83}, "fit": "4 cells of TiW(100) on 9 of TiN(100), with [01-1] along [011], in 80.6 Å² and 172 atoms; the film is strained by +0.1% and +0.1% in the plane and −0.1% along its normal", "values": {"work_of_separation_J_per_m2": 2.47, "shortest_distance_across_A": 2.05, "contact_potential_eV": 1.02}, "standard_errors": {}, "definitions": {"work_of_separation_J_per_m2": "The energy to part the interface into two relaxed slabs, with the film still strained.", "shortest_distance_across_A": "The shortest distance between an atom of the substrate and one of the film.", "contact_potential_eV": "The film's work function less the substrate's, on the bare faces that join."}, "search": ["the learned potential PET-MAD, with D3's dispersion, relaxed 32 placings, and has a work of separation of 2.71 J/m² for this one", "TiN ends, before relaxing and in one cell of its face, in TiN, TiN at 2.1 Å", "TiW ends, before relaxing and in one cell of its face, in TiW, TiW at 1.6 Å", "TiW's indices are on its ordered cell's axes, and its (100) is the (100) face of its parent bcc"], "other_endings": [], "bonding": "shortest distance across 2.05 Å (Ti–N, the film's atom first); contacts within 1.17 times their covalent radii and 0.7 Å of both atoms' shortest: Ti–N 8.7 per nm² at 2.05–2.42 Å, W–N 7.4 per nm² at 2.14–2.61 Å, Ti–Ti 5.0 per nm² at 2.50–2.88 Å, W–Ti 5.0 per nm² at 2.60–3.11 Å", "structure": {"cell_A": [[8.979, 0.0, 0.0], [0.0, 8.979, 0.0], [0.0, 0.0, 38.4]], "symbols": "Ti N Ti N Ti N Ti N Ti N Ti N Ti N Ti N Ti N Ti N Ti N Ti N Ti N Ti N Ti N Ti N Ti N Ti N Ti N Ti N Ti N Ti N Ti N Ti N Ti N Ti N Ti N Ti N Ti N Ti N Ti N Ti N Ti N Ti N Ti N Ti N Ti N Ti N Ti N Ti N Ti N Ti N Ti N Ti N Ti N Ti N Ti N Ti N Ti N Ti N Ti N Ti N Ti N Ti N Ti W Ti W Ti W Ti W Ti W Ti W Ti W Ti W Ti W Ti W Ti W Ti W Ti W Ti W Ti W Ti W Ti W Ti W Ti W Ti W Ti W Ti W Ti W Ti W Ti W Ti W Ti W Ti W Ti W Ti W Ti W Ti W", "substrate_atoms": 108, "positions_from_the_learned_potential_A": [[1.5, 1.49, 7.52], [0.0, 8.98, 7.33], [8.98, 8.98, 9.52], [1.5, 1.49, 9.5], [1.49, 1.5, 11.6], [8.98, 8.98, 11.63], [8.98, 8.98, 13.74], [1.5, 1.49, 13.73], [1.5, 1.5, 15.85], [8.97, 8.98, 15.87], [0.04, 0.06, 18.01], [1.54, 1.55, 18.08], [1.5, 4.49, 7.52], [0.0, 2.99, 7.33], [8.98, 2.99, 9.52], [1.5, 4.49, 9.5], [1.49, 4.49, 11.6], [8.98, 2.99, 11.63], [0.0, 2.99, 13.72], [1.5, 4.49, 13.73], [1.5, 4.49, 15.85], [8.98, 2.99, 15.78], [8.89, 2.99, 17.79], [1.55, 4.44, 18.09], [1.5, 7.48, 7.52], [0.0, 5.99, 7.33], [8.98, 5.98, 9.52], [1.5, 7.48, 9.5], [1.49, 7.48, 11.6], [8.98, 5.98, 11.63], [8.98, 5.99, 13.74], [1.49, 7.48, 13.72], [1.47, 7.48, 15.85], [8.97, 5.99, 15.87], [0.04, 5.93, 18.01], [1.49, 7.48, 17.93], [4.49, 1.49, 7.52], [2.99, 8.98, 7.33], [2.99, 8.98, 9.52], [4.49, 1.49, 9.5], [4.49, 1.5, 11.6], [2.99, 8.98, 11.63], [2.99, 0.0, 13.72], [4.49, 1.5, 13.72], [4.49, 1.5, 15.85], [2.99, 8.98, 15.78], [3.0, 8.92, 17.78], [4.45, 1.55, 18.07], [4.49, 4.49, 7.52], [2.99, 2.99, 7.33], [2.99, 2.99, 9.52], [4.49, 4.49, 9.5], [4.49, 4.49, 11.6], [2.99, 2.99, 11.63], [2.99, 2.99, 13.74], [4.49, 4.49, 13.72], [4.49, 4.49, 15.85], [2.99, 2.99, 15.81], [2.99, 2.99, 17.83], [4.45, 4.44, 18.07], [4.49, 7.48, 7.52], [2.99, 5.99, 7.33], [2.99, 5.98, 9.52], [4.49, 7.48, 9.5], [4.49, 7.48, 11.6], [2.99, 5.98, 11.63], [2.99, 5.99, 13.72], [4.49, 7.48, 13.72], [4.52, 7.48, 15.84], [2.99, 5.99, 15.78], [2.99, 6.05, 17.78], [4.49, 7.48, 17.93], [7.48, 1.49, 7.52], [5.99, 8.98, 7.33], [5.98, 8.98, 9.52], [7.48, 1.49, 9.5], [7.48, 1.5, 11.6], [5.99, 8.98, 11.63], [5.99, 8.98, 13.74], [7.48, 1.49, 13.72], [7.48, 1.47, 15.84], [5.99, 8.98, 15.87], [5.94, 0.06, 18.01], [7.48, 1.51, 17.92], [7.48, 4.49, 7.52], [5.99, 2.99, 7.33], [5.98, 2.99, 9.52], [7.48, 4.49, 9.5], [7.48, 4.49, 11.6], [5.99, 2.99, 11.63], [5.98, 2.99, 13.72], [7.48, 4.49, 13.72], [7.48, 4.52, 15.84], [5.99, 2.99, 15.78], [6.07, 2.99, 17.79], [7.48, 4.48, 17.91], [7.48, 7.48, 7.52], [5.99, 5.99, 7.33], [5.98, 5.98, 9.52], [7.48, 7.48, 9.5], [7.48, 7.48, 11.6], [5.99, 5.98, 11.63], [5.99, 5.99, 13.74], [7.48, 7.48, 13.75], [7.48, 7.48, 15.97], [5.99, 5.99, 15.87], [5.94, 5.93, 18.01], [7.48, 7.48, 18.05], [5.22, 5.25, 31.07], [7.48, 7.48, 30.82], [7.47, 5.24, 29.49], [5.23, 7.48, 29.47], [7.47, 7.49, 27.9], [5.23, 5.24, 27.86], [5.23, 7.49, 26.3], [7.47, 5.24, 26.3], [5.25, 5.28, 24.71], [7.47, 7.49, 24.76], [7.48, 5.38, 23.03], [5.31, 7.48, 23.09], [7.48, 7.48, 20.21], [5.27, 5.24, 21.54], [4.57, 7.48, 19.97], [7.47, 4.66, 20.04], [0.73, 5.25, 31.07], [2.99, 7.48, 30.82], [2.98, 5.24, 29.49], [0.74, 7.48, 29.47], [2.98, 7.49, 27.9], [0.74, 5.24, 27.86], [0.74, 7.49, 26.3], [2.98, 5.24, 26.3], [0.72, 5.28, 24.71], [2.98, 7.48, 24.74], [2.99, 5.23, 23.15], [0.66, 7.48, 23.09], [2.99, 7.48, 21.85], [0.7, 5.24, 21.54], [1.42, 7.48, 19.96], [2.98, 5.06, 20.13], [5.22, 0.76, 31.07], [7.48, 2.99, 30.82], [7.47, 0.75, 29.49], [5.23, 3.0, 29.47], [7.47, 3.0, 27.9], [5.23, 0.75, 27.86], [5.23, 3.0, 26.3], [7.47, 0.75, 26.3], [5.25, 0.72, 24.71], [7.47, 3.0, 24.75], [7.47, 0.61, 23.03], [5.21, 2.99, 23.19], [7.47, 3.0, 21.82], [5.27, 0.75, 21.54], [4.93, 3.0, 20.0], [7.47, 1.33, 20.04], [0.73, 0.76, 31.07], [2.99, 2.99, 30.82], [2.98, 0.75, 29.49], [0.74, 3.0, 29.47], [2.98, 3.0, 27.9], [0.74, 0.75, 27.86], [0.74, 3.0, 26.3], [2.98, 0.75, 26.3], [0.72, 0.72, 24.71], [2.98, 3.0, 24.74], [2.99, 0.76, 23.15], [0.75, 2.99, 23.19], [2.98, 3.0, 21.72], [0.7, 0.75, 21.54], [1.04, 3.0, 20.0], [2.98, 0.93, 20.13]], "relaxed_positions_A": [[1.5, 1.49, 7.52], [0.0, 8.98, 7.33], [8.98, 8.98, 9.52], [1.5, 1.49, 9.5], [1.49, 1.5, 11.6], [8.98, 8.98, 11.63], [8.97, 8.97, 13.73], [1.49, 1.49, 13.7], [1.5, 1.51, 15.8], [8.98, 8.98, 15.85], [0.07, 0.07, 17.93], [1.53, 1.56, 18.1], [1.5, 4.49, 7.52], [0.0, 2.99, 7.33], [8.98, 2.99, 9.52], [1.5, 4.49, 9.5], [1.49, 4.49, 11.6], [8.98, 2.99, 11.63], [0.01, 2.99, 13.72], [1.49, 4.49, 13.7], [1.5, 4.47, 15.8], [8.98, 2.99, 15.79], [8.88, 2.99, 17.78], [1.53, 4.43, 18.1], [1.5, 7.48, 7.52], [0.0, 5.99, 7.33], [8.98, 5.98, 9.52], [1.5, 7.48, 9.5], [1.49, 7.48, 11.6], [8.98, 5.98, 11.63], [8.97, 5.99, 13.73], [1.49, 7.48, 13.7], [1.46, 7.48, 15.82], [8.98, 5.98, 15.85], [0.07, 5.92, 17.93], [1.49, 7.48, 17.94], [4.49, 1.49, 7.52], [2.99, 8.98, 7.33], [2.99, 8.98, 9.52], [4.49, 1.49, 9.5], [4.49, 1.5, 11.6], [2.99, 8.98, 11.63], [2.99, 0.0, 13.72], [4.49, 1.49, 13.7], [4.48, 1.51, 15.8], [2.99, 8.98, 15.78], [2.99, 8.9, 17.78], [4.45, 1.56, 18.1], [4.49, 4.49, 7.52], [2.99, 2.99, 7.33], [2.99, 2.99, 9.52], [4.49, 4.49, 9.5], [4.49, 4.49, 11.6], [2.99, 2.99, 11.63], [2.99, 2.99, 13.73], [4.49, 4.49, 13.7], [4.48, 4.47, 15.8], [2.99, 2.99, 15.81], [2.99, 2.99, 17.83], [4.45, 4.43, 18.1], [4.49, 7.48, 7.52], [2.99, 5.99, 7.33], [2.99, 5.98, 9.52], [4.49, 7.48, 9.5], [4.49, 7.48, 11.6], [2.99, 5.98, 11.63], [2.99, 5.98, 13.72], [4.49, 7.48, 13.7], [4.53, 7.48, 15.82], [2.99, 5.98, 15.78], [2.99, 6.06, 17.78], [4.5, 7.48, 17.94], [7.48, 1.49, 7.52], [5.99, 8.98, 7.33], [5.98, 8.98, 9.52], [7.48, 1.49, 9.5], [7.48, 1.5, 11.6], [5.99, 8.98, 11.63], [5.99, 8.97, 13.73], [7.48, 1.49, 13.71], [7.48, 1.45, 15.82], [5.98, 8.98, 15.85], [5.92, 0.07, 17.93], [7.48, 1.49, 17.95], [7.48, 4.49, 7.52], [5.99, 2.99, 7.33], [5.98, 2.99, 9.52], [7.48, 4.49, 9.5], [7.48, 4.49, 11.6], [5.99, 2.99, 11.63], [5.98, 2.99, 13.72], [7.48, 4.49, 13.71], [7.48, 4.53, 15.82], [5.98, 2.99, 15.78], [6.08, 2.99, 17.78], [7.48, 4.5, 17.95], [7.48, 7.48, 7.52], [5.99, 5.99, 7.33], [5.98, 5.98, 9.52], [7.48, 7.48, 9.5], [7.48, 7.48, 11.6], [5.99, 5.98, 11.63], [5.99, 5.99, 13.73], [7.48, 7.48, 13.73], [7.48, 7.48, 15.89], [5.98, 5.98, 15.85], [5.92, 5.92, 17.93], [7.48, 7.48, 18.03], [5.22, 5.24, 31.1], [7.48, 7.48, 30.85], [7.48, 5.23, 29.53], [5.23, 7.48, 29.51], [7.48, 7.48, 27.94], [5.23, 5.24, 27.9], [5.23, 7.48, 26.33], [7.48, 5.24, 26.33], [5.26, 5.27, 24.76], [7.48, 7.48, 24.83], [7.48, 5.48, 23.01], [5.28, 7.48, 23.14], [7.48, 7.48, 20.09], [5.27, 5.24, 21.58], [4.59, 7.48, 19.98], [7.48, 4.78, 20.07], [0.74, 5.24, 31.1], [2.99, 7.48, 30.85], [2.99, 5.23, 29.53], [0.74, 7.48, 29.51], [2.99, 7.48, 27.94], [0.74, 5.24, 27.9], [0.74, 7.48, 26.33], [2.99, 5.24, 26.33], [0.72, 5.27, 24.76], [2.99, 7.48, 24.81], [2.99, 5.27, 23.22], [0.69, 7.48, 23.14], [2.99, 7.48, 21.8], [0.7, 5.24, 21.58], [1.4, 7.48, 19.98], [2.99, 5.05, 20.17], [5.22, 0.75, 31.1], [7.48, 2.99, 30.85], [7.48, 0.74, 29.53], [5.23, 2.99, 29.51], [7.48, 2.99, 27.94], [5.23, 0.75, 27.9], [5.23, 2.99, 26.33], [7.48, 0.75, 26.33], [5.26, 0.72, 24.76], [7.48, 2.99, 24.79], [7.48, 0.5, 23.01], [5.24, 2.99, 23.23], [7.48, 2.99, 21.74], [5.27, 0.75, 21.58], [4.9, 2.99, 19.99], [7.48, 1.21, 20.07], [0.74, 0.75, 31.1], [2.99, 2.99, 30.85], [2.99, 0.74, 29.53], [0.74, 2.99, 29.51], [2.99, 2.99, 27.94], [0.74, 0.75, 27.9], [0.74, 2.99, 26.33], [2.99, 0.75, 26.33], [0.72, 0.72, 24.76], [2.99, 2.99, 24.8], [2.99, 0.71, 23.22], [0.74, 2.99, 23.23], [2.99, 2.99, 21.79], [0.7, 0.75, 21.58], [1.08, 2.99, 19.99], [2.99, 0.94, 20.17]], "largest_force_eV_per_A": 0.046}, "notes_on_the_results": {"warnings": ["The joined cell has rearranged, moving an atom of Ti in TiW by 1.5 Å, and another search could end elsewhere."]}, "run_times": ["structure search with the learned potential PET-MAD and D3 (172 atoms): 402 s on 16 vCPUs (AMD EPYC).", "r²SCAN+rVV10 relaxation of a slab in our DFT code, 3 runs (64 to 172 atoms): 40 to 690 s each on 16 vCPUs (AMD EPYC).", "r²SCAN+rVV10 single point of a slab in our DFT code, 3 runs (64 to 172 atoms): 39 to 395 s each on 16 vCPUs (AMD EPYC)."]}